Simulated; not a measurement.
{"formula": "Y3CoC4", "space_group": "Immm", "property": "orbital make-up of the electronic states", "method": {"name": "r²SCAN, with Löwdin's projections of the states", "program": "our DFT code", "known_error": "In our tests on 61 crystals, our DFT code and VASP agreed within 0.05 eV on a centre and 1 point on a share nine times in ten, but another choice of orbitals often changes a share by 10 to 60% of itself, and typically moves a centre by 0.1 eV, or by 0.3 for an early metal's d and 0.7 for a metal's p."}, "notes": ["Our DFT code projects the states on free atoms' orbitals, made orthogonal by Löwdin's method, and our own script averages over energy, so counts and shares are approximate.", "A shell's centre is the mean energy of the middle 80% of its filled states, over all its element's atoms, and its marks are the means around their 10% and 90% points. Its count includes its share of the bonds, so a formally empty shell has one too.", "Energies are from the Fermi level, and states are counted down to −12 eV, or −17 for Y 4d and C 2p. A shell may have gaps between its marks, so its centre is a mean and needn't be a level. Weight in a distant band can pull a mark far out, and the centre too.", "Densities of states are of both spins, and are converged to about 5%, except beside narrow peaks and in dips. Those at the Fermi level are averaged over about 0.1 eV, so beside a steep edge they take in its tail.", "The rest of the states lies in shells that aren't named, such as most elements' outer s, or in no orbital, as between the atoms. Most metals' empty p shells aren't projected on, so their neighbours' counts and shares take in part of that weight.", "The d shell of Y is wide enough to take in part of the neighbours' states, so its weight in the filled states and at the Fermi level can be too high.", "The remaining notes are on the crystal's structure and ground state.", "r²SCAN puts the magnetic metals Cr, Fe and Co too low in energy beside many of their compounds, so one that has been made can seem unstable, most of all where that element is among its competing phases."], "caution": "The crystal's structure or ground state is in some doubt; see the notes after the results.", "structure": {"cell": {"a": 3.646, "b": 4.664, "c": 13.023}, "sites": [["Y", "2a", 0, 0, 0], ["Y", "4j", 0.5, 0, 0.3179], ["Co", "2c", 0.5, 0.5, 0], ["C", "8l", 0, 0.3488, 0.3725]], "relaxed_in": "r²SCAN", "starting_structure": "a calculated one from the Alexandria database"}, "values": {"filled_shells": {"Y 4d": {"electrons_per_atom": 2.0, "centre_eV": -3.2, "lower_mark_eV": -9.5, "upper_mark_eV": -0.5}, "Co 3d": {"electrons_per_atom": 7.6, "centre_eV": -2.23, "lower_mark_eV": -4.0, "upper_mark_eV": -1.1}, "C 2p": {"electrons_per_atom": 3.2, "centre_eV": -4.43, "lower_mark_eV": -9.0, "upper_mark_eV": -1.2}}, "states_at_the_fermi_level_per_eV_per_atom": 0.34, "mean_states_per_eV_per_atom_in_ranges_from_the_fermi_level": {"−1.5 to 0 eV": 0.51, "−0.3 to 0 eV": 0.39, "0 to 0.3 eV": 0.28, "0 to 1.5 eV": 0.4}, "shares_at_the_fermi_level_percent": {"Y 4d": 42, "C 2p": 37, "Co 3d": 15, "the rest": 6}, "states_at_the_fermi_level_per_eV_per_atom_of_its_element": {"Y 4d": 0.38, "Co 3d": 0.41, "C 2p": 0.26}}, "ground_state": {"method": "r²SCAN", "program": "our DFT code", "energy_above_hull_meV_per_atom": 113, "magnetic_order": "antiferromagnetic"}, "notes_on_the_results": {"notes": ["Within 1.5 eV of the Fermi level the density of states, per eV and atom and averaged over about 0.1 eV, is highest (0.95) at −1.45 eV. It stays above half of that from −2.18 to −0.98 eV, which reaches beyond those 1.5 eV. Within 1.5 eV of the Fermi level it is lowest (0.26) at +0.20 eV.", "The remaining notes are on the crystal's structure and ground state.", "Only some starts reach its moments, and DFT often gives such a metal moments that the real one lacks, so this one's may not be real."]}, "run_times": {"this_property": ["Our DFT code, r²SCAN single point with density of states (16 atoms, 400 k-points, 2,888-point k-mesh for the density of states, spin-polarised): 3.0 min on 16 vCPUs (Intel Xeon)."]}}